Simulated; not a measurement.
{"formula": "Cr(SO4)F", "space_group": "P-1", "property": "electronic permittivity and Born charges", "method": {"name": "HSE06 perturbation theory, with the ions held, on the structure from r²SCAN+U (U = 1 eV on Cr), in its magnetic order", "program": "dft", "known_error": "In our tests of HSE06 on 15 magnetic insulators, beside four in which it gave no value or didn't finish, the electronic permittivity was typically 6% from the measured one, and no crystal's mean error was much over 10%, except in two compounds of Eu, whose values were 20 and 51% too high."}, "notes": ["The indices and the reflectance, at normal incidence, hold well below the gap and above the vibrations, and the polarisability is by Clausius and Mossotti's relation. A single permittivity is a mean over directions, and the single index and the reflectance follow from the mean electronic permittivity. The principal indices are listed lowest first, and the birefringence is their spread.", "Tensors have x along a and y in the plane of a and b, and a Born tensor is that of the atom at its site's listed position, with a row for each direction of the field. An element's sites are numbered in the structure's order.", "The structure's stability wasn't tested in HSE06.", "The remaining notes are on the crystal's structure and ground state.", "In our tests on oxides, the gap in r²SCAN with a U missed measured ones by 0.5 eV on average, and was about as often too wide as too narrow.", "r²SCAN+U can choose the wrong magnetic order, or give one to a crystal that really has none."], "structure": {"cell": {"a": 5.146, "b": 5.081, "c": 7.279, "alpha": 67.93, "beta": 68.33, "gamma": 83.43}, "sites": [["Cr", "1a", 0, 0, 0], ["Cr", "1g", 0, 0.5, 0.5], ["S", "2i", 0.3577, 0.0674, 0.2627], ["O", "2i", 0.2383, 0.1972, 0.4252], ["O", "2i", 0.2131, 0.1684, 0.1079], ["O", "2i", 0.3445, 0.8452, 0.8451], ["O", "2i", 0.3344, 0.7544, 0.3667], ["F", "2i", 0.0598, 0.3523, 0.7643]], "relaxed_in": "r²SCAN+U (U = 1 eV on Cr)", "starting_structure": "a calculated one from the Open Quantum Materials Database"}, "values": {"electronic_permittivity": 2.94, "refractive_index": 1.72, "principal_refractive_indices": [1.678, 1.712, 1.755], "birefringence": 0.077, "reflectance_below_the_gap": 0.069, "electronic_polarisability_Å3_per_formula_unit": 7.69, "electronic_permittivity_tensor": [[2.98, 0, -0.11], [0, 2.9, 0.07], [-0.11, 0.07, 2.94]], "born_charges_e": [{"site": "Cr1", "mean": 3.67, "tensor": [[4.37, -0.44, -0.04], [-0.02, 2.69, -0.08], [0.17, 0.17, 3.96]]}, {"site": "Cr2", "mean": 3.64, "tensor": [[2.81, 0.02, 0.01], [0.01, 4.29, -0.49], [-0.36, 0.18, 3.82]]}, {"site": "S", "mean": 4.34, "tensor": [[4.48, 0.43, -0.29], [-0.18, 4.16, 1.02], [-0.09, -0.35, 4.37]]}, {"site": "O1", "mean": -1.77, "tensor": [[-1.04, 0.34, 0.26], [0.48, -2.62, -1.34], [0.27, -0.98, -1.67]]}, {"site": "O2", "mean": -1.66, "tensor": [[-2.32, -0.35, -0.98], [-0.36, -0.99, -0.33], [-1.03, -0.17, -1.67]]}, {"site": "O3", "mean": -1.74, "tensor": [[-2.72, 0.22, 1.09], [0.4, -1.01, -0.33], [1.03, -0.15, -1.5]]}, {"site": "O4", "mean": -1.62, "tensor": [[-1.26, -0.62, 0.42], [-0.48, -2.19, 0.69], [0.4, 0.9, -1.41]]}, {"site": "F", "mean": -1.2, "tensor": [[-0.74, 0.18, -0.48], [0.15, -0.86, 0.58], [-0.49, 0.58, -2.01]]}]}, "ground_state": {"method": "r²SCAN+U", "program": "dft", "energy_above_hull_meV_per_atom": 0, "magnetic_order": "antiferromagnetic"}, "run_times": {"this_property": ["HSE06 single point (28 atoms, 12 k-points, spin-polarised): 43 s on 16 vCPUs (Intel Xeon).", "HSE06 DFPT permittivity and Born charges with their ground state (28 atoms, 12 k-points, further k-points of its own for the field's response, spin-polarised): 7.3 min on 32 vCPUs (Intel Xeon).", "Together these used 4.1 vCPU-hours."]}}